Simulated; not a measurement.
{"formula": "SrUMoO6", "space_group": "C2/c", "property": "relaxed structure and formation energy", "method": {"name": "r²SCAN+U (U = 1 eV on uranium and 2.7 eV on Mo)", "program": "dft", "known_error": "On oxides and halides of Ce and uranium in our tests, it missed measured formation enthalpies by 0.04 eV per atom on average."}, "notes": ["A learned potential took the relaxation's first steps, and DFT finished it. No distortion of lower symmetry was looked for, except any that an order of spins or orbitals brings, so the crystal may be unstable against one.", "The values with spin–orbit coupling rest on a further run, with no atom moved and the spins started along c. All the others leave it out.", "The hull is built from a list of measured and predicted phases of these elements, in the same method. Most of those were relaxed by a learned potential and then loosely by DFT, which in a few left the potential's cell as it was.", "The energies of the metals with a U, and of O₂, F₂ and Cl₂, each have a shift that is fitted to measured formation enthalpies.", "A label such as O1 counts that element's sites, in the structure's order.", "Our list of phases has no other structure of this formula, so none was compared.", "Uranium has no stable isotope, so this crystal is radioactive.", "Its gap is called direct or indirect in the zone of the magnetic cell, which is twice as large as the crystal's primitive cell and folds its bands.", "The formation energy isn't corrected for spin–orbit coupling.", "The gap in r²SCAN+U may be too narrow, but a U on Mo or W can also open a gap in a crystal that is really a metal.", "r²SCAN+U can choose the wrong magnetic order, or give one to a crystal that really has none.", "With a U, an order of the d orbitals can distort a crystal far more than it really does."], "caution": "Some of these results are doubtful; see the notes after them.", "structure": {"cell": {"a": 5.644, "b": 9.43, "c": 10.447, "beta": 91.16}, "sites": [["Sr", "4a", 0, 0, 0], ["U", "4e", 0, 0.3334, 0.25], ["Mo", "4e", 0, 0.6766, 0.25], ["O", "8f", 0.1343, 0.4972, 0.8512], ["O", "8f", 0.1766, 0.1891, 0.8575], ["O", "8f", 0.1846, 0.1836, 0.353]], "relaxed_in": "r²SCAN+U (U = 1 eV on uranium and 2.7 eV on Mo)", "before_relaxation": {"source": "a calculated one from the Alexandria database", "space_group": "P-31c", "cell": {"a": 5.591, "c": 10.576}, "sites": [["Sr", "2b", 0, 0, 0], ["U", "2c", "1/3", "2/3", 0.25], ["Mo", "2d", "2/3", "1/3", 0.25], ["O", "12i", 0.0035, 0.3685, 0.6469]]}}, "values": {"formation_energy_eV_per_atom": -2.884, "energy_above_hull_meV_per_atom": 133, "band_gap_eV": 1.17, "gap_is_direct": false, "least_direct_gap_eV": 1.19, "density_g_per_cm3": 6.18, "volume_Å3_per_atom": 15.44, "magnetic_order": "antiferromagnetic", "kind_of_order_is_decided_in_this_method": false, "net_moment_μB_per_formula_unit": 0.0, "band_gap_with_spin_orbit_eV": 1.06, "dimensions_of_bonding": 3, "is_polar": false, "nearest_neighbours_Å": {"Mo–O": 1.95, "U–O": 2.05, "Sr–O": 2.54}, "neighbours": {"Sr": "6 O (2 at 2.54, 2 at 2.55 and 2 at 2.56 Å) [SrO₆ octahedron]", "U": "6 O (4 at 2.05 and 2 at 2.17 Å) [UO₆ octahedron, angles 77 to 97°]", "Mo": "6 O (2 at 1.95, 2 at 2.08 and 2 at 2.10 Å) [MoO₆ octahedron, angles 76 to 99°]", "O1": "1 U at 2.05 Å, 1 Mo at 2.08 Å and 1 Sr at 2.56 Å", "O2": "1 Mo at 1.95 Å, 1 U at 2.17 Å and 1 Sr at 2.54 Å", "O3": "1 U at 2.05 Å, 1 Mo at 2.10 Å and 1 Sr at 2.55 Å"}, "shortest_distances_of_other_pairs_Å": {"U–Mo": 3.19}, "lowest_mixture_of_other_formulas": [{"formula": "SrMoO4", "space_group": "I4_1/a", "share_of_atoms": 0.667, "formation_energy_eV_per_atom": -2.678, "structure_is_from": "the Materials Project"}, {"formula": "UO2", "space_group": "Cmce", "share_of_atoms": 0.333, "formation_energy_eV_per_atom": -3.696, "structure_is_from": "our own calculations"}], "energy_above_that_mixture_meV_per_atom": 133}, "notes_on_the_results": {"notes": ["The lowest orders that were compared lie within 1 meV per magnetic atom of each other, so in this method the crystal would order only below about 10 K, if at all, unless other pairs of spins couple more strongly.", "The crystal's relaxation began in space group P-31c with 18 atoms in the primitive cell, and didn't keep that symmetry.", "Through its 6 O, Sr shares corners with 6 U and 6 Mo. Through its 6 O, U shares edges with 3 Mo, and corners with 6 Sr. Through its 6 O, Mo shares edges with 3 U, and corners with 6 Sr.", "The formation energy is relative to fcc Sr (ferromagnetic in r²SCAN, unlike the real metal; the moments lower that metal by about 8 meV per Sr atom), uranium's fitted energy, Mo's fitted energy and O₂'s fitted energy.", "The magnetic order is undecided, since the lowest states are too close to rank with confidence.", "The gap depends on the order: in r²SCAN+U and on the same k-points, another state, with a net moment of 2.0 μB per formula unit, has a gap that is 0.31 eV narrower.", "Occupations of the f and d shells' natural orbitals, out of 1 for each spin, with U = 2.7 eV on Mo and 1 eV on uranium: U, majority 0.34, 0.31, 0.27, 0.14, 0.13 × 2, 0.02 and minority 0.31, 0.29, 0.21, 0.15, 0.12, 0.11, 0.02; Mo, majority 0.95, 0.94, 0.38, 0.33, 0.30 and minority 0.34, 0.31, 0.23, 0.16, 0.15.", "The electrons with a U may settle in several states, and this is the lowest that a search found in this cell. The orbitals with a U have less symmetry than the starting structure, and the atoms were free to follow.", "Its band edges weren't searched for again with spin–orbit coupling, so its gap with that may be too wide."]}, "run_times": {"relaxation_and_ground_state": ["The learned potential PET-OMat, first guess at the structure, which DFT may not use (18 atoms): 5 s on 4 vCPUs (AMD EPYC).", "r²SCAN+U single point, 9 runs (18 atoms): from 37 s (60 k-points, light settings) to 6.5 min (48 k-points, spin-polarised) on 4 vCPUs (Intel Xeon), summing to 16 min.", "r²SCAN+U single point, 18 runs (spin-polarised): from 14 s (36 atoms, 12 k-points, light settings) to 62 s (36 atoms, 45 k-points, light settings) on 16 vCPUs, summing to 11 min.", "r²SCAN+U search for the lowest filling of the orbitals, 3 runs (spin-polarised, light settings): from 36 s (36 atoms, 4 k-points) to 5.1 min (18 atoms, 12 k-points) on 4 vCPUs (Intel Xeon), summing to 8.7 min.", "r²SCAN+U relaxation, 4 runs (18 atoms, spin-polarised): from 61 s (144 k-points, 2 steps) to 5.0 min (75 k-points, 10 steps) on 16 vCPUs (Intel Xeon), summing to 10 min.", "r²SCAN+U single point with band energies, 3 runs (36 atoms, spin-polarised): from 65 s (72 k-points, bands at 56 k-points) to 2.5 min (72 k-points, bands at 34 k-points) on 16 vCPUs, summing to 4.8 min.", "r²SCAN+U+SOC single point with band energies (36 atoms, 12 k-points, bands at 14 k-points): 13 min on 16 vCPUs (Intel Xeon).", "Together these used 12 vCPU-hours."]}}